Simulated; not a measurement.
{"series": "Permittivity and gap: Ruddlesden–Popper Ca₂HfO₄, as a (001) film under biaxial strain", "what_changes": "the strain", "about": "These values are gathered from the members' own records, and the series may have further members that aren't given here. A pair of members is compared in the methods that have both. The methods disagree on it if two put it in opposite orders, each by more than any stated margin, and it's otherwise too close to tell if one is within that margin. Signs are counted likewise. A percentage is null where the mean size is within the margin. Agreement between methods doesn't show that they're right.", "quantities": [{"quantity": "1000 over the static permittivity normal to the film", "methods_and_checks": ["DFT in VASP at 0 K, in small ordered cells, from structures that the learned potential PET-MAD proposed. Each functional has its own relaxations. A ferroelectric cell's permittivity is that of one frozen domain. So a dopant or strain that makes it more polar can lower it here, and yet raise it at room temperature, by bringing the Curie point nearer. No such permittivity has a check against measurements. Of the checks against measurements that bear on such cells, r²SCAN+rVV10 passed 2 and missed 1, as the members' records say."], "members": [{"member": "−2%", "r²SCAN+rVV10": 68.9, "PBEsol": 64.3, "LDA": 65.3}, {"member": "0%", "r²SCAN+rVV10": 73.9, "PBEsol": 69.5, "LDA": 70.9}, {"member": "+2%", "r²SCAN+rVV10": 78.1, "PBEsol": 73.7, "LDA": 75.5}], "agreement": {"margin": 0.7, "all methods": {"on_each_member's_sign": {"agree": 3, "disagree": 0}, "on_each_pair's_order": {"agree": 3, "disagree": 0}}, "PBEsol against r²SCAN+rVV10": {"on_each_member's_sign": {"agree": 3, "disagree": 0}, "on_each_pair's_order": {"agree": 3, "disagree": 0}, "mean_difference": -4.47, "mean_absolute_difference_as_percent_of_the_mean_size": 6.1, "mean_absolute_difference_in_changes_between_members_as_percent_of_their_mean_size": 2.2}, "LDA against r²SCAN+rVV10": {"on_each_member's_sign": {"agree": 3, "disagree": 0}, "on_each_pair's_order": {"agree": 3, "disagree": 0}, "mean_difference": -3.07, "mean_absolute_difference_as_percent_of_the_mean_size": 4.2, "mean_absolute_difference_in_changes_between_members_as_percent_of_their_mean_size": 10.9}}}, {"quantity": "1000 over the mean static permittivity", "methods_and_checks": ["DFT in VASP at 0 K, in small ordered cells, from structures that the learned potential PET-MAD proposed. Each functional has its own relaxations. A ferroelectric cell's permittivity is that of one frozen domain. So a dopant or strain that makes it more polar can lower it here, and yet raise it at room temperature, by bringing the Curie point nearer. No such permittivity has a check against measurements. Of the checks against measurements that bear on such cells, r²SCAN+rVV10 passed 2 and missed 1, as the members' records say."], "members": [{"member": "−2%", "r²SCAN+rVV10": 56.7, "PBEsol": 52.9, "LDA": 54.1}, {"member": "0%", "r²SCAN+rVV10": 56.4, "PBEsol": 52.2, "LDA": 54.6}, {"member": "+2%", "r²SCAN+rVV10": 51.1, "PBEsol": 46.3, "LDA": 49.8}], "agreement": {"margin": 0.6, "all methods": {"on_each_member's_sign": {"agree": 3, "disagree": 0}, "on_each_pair's_order": {"agree": 2, "disagree": 0, "too_close_to_tell": 1}}, "PBEsol against r²SCAN+rVV10": {"on_each_member's_sign": {"agree": 3, "disagree": 0}, "on_each_pair's_order": {"agree": 2, "disagree": 0, "too_close_to_tell": 1}, "mean_difference": -4.27, "mean_absolute_difference_as_percent_of_the_mean_size": 7.8, "mean_absolute_difference_in_changes_between_members_as_percent_of_their_mean_size": 17.9}, "LDA against r²SCAN+rVV10": {"on_each_member's_sign": {"agree": 3, "disagree": 0}, "on_each_pair's_order": {"agree": 2, "disagree": 0, "too_close_to_tell": 1}, "mean_difference": -1.9, "mean_absolute_difference_as_percent_of_the_mean_size": 3.5, "mean_absolute_difference_in_changes_between_members_as_percent_of_their_mean_size": 23.2}}}, {"quantity": "the permittivity between fields of ±1 MV/cm normal to the film", "methods_and_checks": ["DFT in VASP at 0 K, in small ordered cells, from structures that the learned potential PET-MAD proposed. Each functional has its own relaxations. For such cells it has no check against measurements."], "members": [{"member": "−2%", "r²SCAN+rVV10": 14.5, "PBEsol": 15.5, "LDA": 15.3}, {"member": "0%", "r²SCAN+rVV10": 13.5, "PBEsol": 14.4, "LDA": 14.1}, {"member": "+2%", "r²SCAN+rVV10": 12.8, "PBEsol": 13.6, "LDA": 13.2}], "agreement": {"margin": 0.4, "all methods": {"on_each_member's_sign": {"agree": 3, "disagree": 0}, "on_each_pair's_order": {"agree": 3, "disagree": 0}}, "PBEsol against r²SCAN+rVV10": {"on_each_member's_sign": {"agree": 3, "disagree": 0}, "on_each_pair's_order": {"agree": 3, "disagree": 0}, "mean_difference": 0.9, "mean_absolute_difference_as_percent_of_the_mean_size": 6.6, "mean_absolute_difference_in_changes_between_members_as_percent_of_their_mean_size": 11.8}, "LDA against r²SCAN+rVV10": {"on_each_member's_sign": {"agree": 3, "disagree": 0}, "on_each_pair's_order": {"agree": 3, "disagree": 0}, "mean_difference": 0.6, "mean_absolute_difference_as_percent_of_the_mean_size": 4.4, "mean_absolute_difference_in_changes_between_members_as_percent_of_their_mean_size": 23.5}}}, {"quantity": "the gap, in eV", "methods_and_checks": ["DFT in VASP at 0 K, in small ordered cells, from structures that the learned potential PET-MAD proposed. Each functional has its own relaxations, but for the hybrids and any G₀W₀, which are on the r²SCAN+rVV10 structures. Of the checks against measurements that bear on such cells, HSE06 passed 1 and missed none, as the members' records say."], "members": [{"member": "−2%", "r²SCAN+rVV10": 5.07, "PBEsol": 4.48, "LDA": 4.43, "HSE06": 6.24, "dielectric-dependent hybrid": 6.96}, {"member": "0%", "r²SCAN+rVV10": 4.93, "PBEsol": 4.35, "LDA": 4.31, "HSE06": 6.09, "dielectric-dependent hybrid": 6.83}, {"member": "+2%", "r²SCAN+rVV10": 4.73, "PBEsol": 4.16, "LDA": 4.12, "HSE06": 5.88, "dielectric-dependent hybrid": 6.62}], "agreement": {"margin": 0.02, "all methods": {"on_each_member's_sign": {"agree": 3, "disagree": 0}, "on_each_pair's_order": {"agree": 3, "disagree": 0}}, "PBEsol against r²SCAN+rVV10": {"on_each_member's_sign": {"agree": 3, "disagree": 0}, "on_each_pair's_order": {"agree": 3, "disagree": 0}, "mean_difference": -0.58, "mean_absolute_difference_as_percent_of_the_mean_size": 11.8, "mean_absolute_difference_in_changes_between_members_as_percent_of_their_mean_size": 5.9}, "LDA against r²SCAN+rVV10": {"on_each_member's_sign": {"agree": 3, "disagree": 0}, "on_each_pair's_order": {"agree": 3, "disagree": 0}, "mean_difference": -0.623, "mean_absolute_difference_as_percent_of_the_mean_size": 12.7, "mean_absolute_difference_in_changes_between_members_as_percent_of_their_mean_size": 8.8}, "HSE06 against r²SCAN+rVV10": {"on_each_member's_sign": {"agree": 3, "disagree": 0}, "on_each_pair's_order": {"agree": 3, "disagree": 0}, "mean_difference": 1.16, "mean_absolute_difference_as_percent_of_the_mean_size": 23.6, "mean_absolute_difference_in_changes_between_members_as_percent_of_their_mean_size": 5.9}, "dielectric-dependent hybrid against r²SCAN+rVV10": {"on_each_member's_sign": {"agree": 3, "disagree": 0}, "on_each_pair's_order": {"agree": 3, "disagree": 0}, "mean_difference": 1.89, "mean_absolute_difference_as_percent_of_the_mean_size": 38.6, "mean_absolute_difference_in_changes_between_members_as_percent_of_their_mean_size": 2.9}}}]}